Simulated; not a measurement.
{"formula": "Ba2La2Si4O13", "space_group": "P-1", "property": "band gap", "method": {"name": "HSE06, without phonons or spin–orbit coupling, but for the values that name the coupling", "program": "dft"}, "notes": ["HSE06's band edges were sought on its k-mesh, at points where the ground state's bands lie at or near their edges, and where its own levels pointed to a narrower gap. So a place that symmetry doesn't fix is usually taken from those bands, and is only rough.", "Coordinates of k are in the reciprocal axes of the conventional cell."], "values": {"band_gap_eV": 6.91, "gap_type": "indirect, but nearly direct", "valence_top_at": "near k = (0.39, 0.04, −0.17)", "conduction_bottom_at": "Γ", "least_direct_gap_eV": 6.93, "least_direct_gap_at": "Γ", "band_gap_with_spin_orbit_eV": 6.86}, "structure": {"cell": {"a": 6.737, "b": 8.986, "c": 10.232, "alpha": 86.69, "beta": 73.51, "gamma": 86.55}, "sites": [["Ba", "2i", 0.2231, 0.3326, 0.0573], ["Ba", "2i", 0.2442, 0.172, 0.4222], ["La", "2i", 0.1883, 0.8906, 0.1039], ["La", "2i", 0.3087, 0.6218, 0.3989], ["Si", "2i", 0.1118, 0.4316, 0.6753], ["Si", "2i", 0.1986, 0.8773, 0.6563], ["Si", "2i", 0.3214, 0.6138, 0.8221], ["Si", "2i", 0.3933, 0.0599, 0.8129], ["O", "2i", 0.0164, 0.43, 0.3771], ["O", "2i", 0.0247, 0.7151, 0.2982], ["O", "2i", 0.0277, 0.1092, 0.2387], ["O", "2i", 0.1597, 0.4807, 0.8169], ["O", "2i", 0.1717, 0.0885, 0.9255], ["O", "2i", 0.193, 0.8739, 0.5009], ["O", "2i", 0.2094, 0.6818, 0.9666], ["O", "2i", 0.3341, 0.4021, 0.5621], ["O", "2i", 0.3314, 0.726, 0.6871], ["O", "2i", 0.3468, 0.0152, 0.6679], ["O", "2i", 0.4489, 0.4567, 0.1999], ["O", "2i", 0.4749, 0.0762, 0.1344], ["O", "2i", 0.4726, 0.7927, 0.2081]], "relaxed_in": "r²SCAN", "starting_structure": "a guess, made by putting other elements into another crystal's structure, and relaxing or resizing it with learned potentials"}, "ground_state": {"method": "r²SCAN", "program": "dft", "energy_above_hull_meV_per_atom": 0, "band_gap_eV": 5.66, "magnetic_order": "none"}, "notes_on_the_results": {"notes": ["The gap with spin–orbit coupling is HSE06's, less the 0.05 eV that the coupling takes from the gap in r²SCAN on this structure."], "on_the_method": {"known_error": "In our tests on 19 crystals other than halides to which it gave over 6 eV, HSE06 missed the measured gap, mostly an edge of absorption, by 0.65 eV on average, and was usually too narrow."}}, "run_times": {"this_property": ["HSE06 single point with band energies (42 atoms, 12 k-points, bands at 8 k-points): 52 s on 16 vCPUs (AMD EPYC).", "r²SCAN+SOC single point with band energies (42 atoms, 18 k-points, with a search for the band edges over many further k-points): 52 s on 16 vCPUs (AMD EPYC).", "Together these used 28 vCPU-minutes.", "Of these, the runs added for a study of the band edges with spin–orbit coupling (methods run: r²SCAN+SOC) used 14 vCPU-minutes.", "A calculation may also rest on runs that weren't added for it."]}}